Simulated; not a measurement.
{"formula": "CaCoC", "space_group": "P-1", "property": "Bader charges", "method": {"name": "r²SCAN, with Bader's analysis of the density", "program": "our DFT code", "known_error": "In our tests on over 100 crystals, our DFT code's and VASP's mean charges of an element differed by 0.01 e in the median, and by about 0.3 e at most, in perchlorates, where our DFT code's match a calculation with all the electrons."}, "notes": ["A Bader charge is not an oxidation state: in a salt it's usually smaller, and in an alloy it also counts how the atoms share the space.", "Our own script averages the atoms' charges, and gives any maximum of the density on a bond between two like atoms of a non-metal or metalloid to those atoms.", "Electrons between the atoms, as in an electride, count as an atom's unless the density has a maximum there.", "The remaining notes are on the crystal's structure and ground state.", "r²SCAN puts the magnetic metals Cr, Fe and Co too low in energy beside many of their compounds, so one that has been made can seem unstable, most of all where that element is among its competing phases."], "caution": "The crystal's structure or ground state is in some doubt; see the notes after the results.", "structure": {"cell": {"a": 3.583, "b": 4.986, "c": 5.617, "alpha": 70.5, "beta": 80.37, "gamma": 89.53}, "sites": [["Ca", "2i", 0.2189, 0.3218, 0.3133], ["Co", "2i", 0.2861, 0.103, 0.8605], ["C", "2i", 0.1968, 0.8552, 0.2053]], "relaxed_in": "r²SCAN", "starting_structure": "a calculated one from the Open Quantum Materials Database"}, "values": {"mean_charges_e": {"Ca": 1.38, "Co": -0.02, "C": -1.35}, "mean_basin_volumes_Å3": {"Ca": 14.4, "Co": 17.2, "C": 15.0}}, "ground_state": {"method": "r²SCAN", "program": "our DFT code", "energy_above_hull_meV_per_atom": 94, "magnetic_order": "ferromagnetic", "kind_of_order_is_decided_in_this_method": false}, "notes_on_the_results": {"notes": ["The remaining notes are on the crystal's structure and ground state.", "Another structure of this formula, one from OQMD in space group P2_1/c, lies 60 meV per atom below the crystal.", "The magnetic order is undecided, since the lowest states are too close to rank with confidence. DFT often gives a metal weak moments that the real one lacks, so this one's may not be real."]}, "run_times": {"this_property": ["Our DFT code, r²SCAN single point with Bader charges (6 atoms, 960 k-points, spin-polarised): 40 s on 16 vCPUs (AMD EPYC)."]}}